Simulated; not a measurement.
{"formula": "LaPt2", "space_group": "P6/mmm", "property": "magnetic ordering temperature, exchange couplings and magnons", "method": {"name": "r²SCAN linear response, with a classical Monte Carlo", "program": "The DFT code and UppASD 6.0.2"}, "notes": ["The spins are turned slightly, with all the electrons free to relax, and the energy is mapped on E = −Σ J e·e over pairs of unit vectors, so a positive J favours parallel spins.", "The model leaves out anisotropy, which can hold a collinear order against a small gain.", "The Curie–Weiss temperature is much rougher than an ordering temperature, and can have the wrong sign where couplings compete.", "A coupling's neighbours are the number of such pairs that an atom of its first site has, on average.", "The values leave out spin–orbit coupling."], "caution": "Some of these results are doubtful; see the notes after them.", "structure": {"cell": {"a": 4.479, "c": 3.97}, "sites": [["La", "1a", 0, 0, 0], ["Pt", "2d", "1/3", "2/3", 0.5]], "relaxed_in": "r²SCAN", "starting_structure": "a calculated one from the Alexandria database"}, "values": {"curie_temperature_K": null, "mean_field_temperature_K": 98, "curie_weiss_temperature_K": 98, "model_keeps_the_order": false, "magnon_bandwidth_meV": null, "mean_spins_with_what_they_induce_μB": {"Pt": 0.16}, "chief_couplings": [{"pair": "Pt–Pt", "distance_Å": 2.59, "neighbours": 3, "J_meV": 6.25}, {"pair": "Pt–Pt", "distance_Å": 3.97, "neighbours": 2, "J_meV": -0.26}, {"pair": "Pt–Pt", "distance_Å": 4.48, "neighbours": 6, "J_meV": 1.5}, {"pair": "Pt–Pt", "distance_Å": 5.17, "neighbours": 3, "J_meV": 1.76}, {"pair": "Pt–Pt", "distance_Å": 6.84, "neighbours": 6, "J_meV": -0.84}, {"pair": "Pt–Pt", "distance_Å": 7.76, "neighbours": 6, "J_meV": -0.3}]}, "ground_state": {"method": "r²SCAN", "program": "dft", "energy_above_hull_meV_per_atom": 80, "magnetic_order": "ferromagnetic", "kind_of_order_is_decided_in_this_method": false}, "notes_on_the_results": {"notes": ["No d or f shell in it has a moment of over 0.25 μB, so the model takes the atoms with the largest moments for its spins. Such moments needn't act as rigid spins, so its temperatures may be far off.", "In this calculation it is a metal.", "All of one atom's couplings add up to: Pt +25.2 meV. The model fades them out between 12 and 24 Å, and each sum is of the faded ones, though the chief couplings are given whole.", "Cooled in UppASD, the model ends in a spiral with a period of about 28 Å, 0.01 meV per spin below this order. That gain is 0.1% of the cooled state's energy. In that state the Pt–Pt pairs at 3.97 Å that are parallel in this order have a mean cosine of +0.62, and the Pt–Pt pairs at 7.91 Å that are parallel in this order have a mean cosine of +0.62.", "In a classical Monte Carlo (UppASD) the cooled state orders at 29 K, against 98 K in mean field. Since that state isn't the collinear order that was calculated, only the mean-field figure, which is nearly the same for both, is given as a value. Moments this small change their size as they turn, which the model leaves out, so the temperatures may be wrong by a factor of two or more.", "The response is on a k-mesh of 1,573 points, with a smearing of 0.1 eV.", "A metal's distant couplings converge slowly. In our test on 142 metals of up to 16 atoms, by the force theorem, a k-mesh 1.5 times as fine, with the couplings faded out by 36 Å, changed the mean-field temperature by a median 1%. It changed those stiffnesses and magnon speeds that we would give as values by a median 3%, and one in ten by over 14%, and it reversed the order's stability against small turns in 9 of the metals.", "The remaining notes are on the crystal's structure and ground state.", "Another structure of this formula, a measured one (COD 1523578) in space group Fd-3m, lies 70 meV per atom below the crystal.", "The magnetic order is undecided, since the lowest states are too close to rank with confidence. DFT often gives a metal weak moments that the real one lacks, so this one's may not be real.", "The moments vanish in a run with spin–orbit coupling, so the magnetic order that is given may exist only without it."]}, "run_times": {"this_property": ["r²SCAN single point (3 atoms, 252 k-points, spin-polarised, light settings): 5 s on 4 vCPUs (Intel Xeon).", "r²SCAN single point with exchange couplings (3 atoms, 1,573 k-points, spin-polarised): 4.8 min on 4 vCPUs (Intel Xeon).", "UppASD, classical Heisenberg Monte Carlo temperature scan with the model's ground state and spin waves (2 spins and 1,680 couplings per cell, supercells of some thousands of spins): 6.3 min on 4 vCPUs (AMD EPYC).", "Together these used 45 vCPU-minutes."]}}